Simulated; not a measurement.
{"formula": "TlInCr2O8·2H2O", "space_group": "C2/m", "property": "relaxed structure and formation energy", "method": {"name": "r²SCAN", "program": "our DFT code", "known_error": "On oxides and halides in our tests, it missed measured formation enthalpies by 0.07 eV per atom and volumes by 1% on average. Its competing phases and elements may have used any of our builds. Put on one zero, their energies agreed within 0.13 meV per atom in nine of ten, but about one magnetic run in fifty ended in another state."}, "notes": ["The values with spin–orbit coupling rest on a further run, with no atom moved. All the others leave it out. In our tests on six compounds, our DFT code and VASP differed by 0.01 eV per atom on average in the coupling's effect on the formation energy.", "The hull is built from a list of measured and predicted phases of these elements, in the same method. Most of those were relaxed by a learned potential and then loosely by DFT, which in a few left the potential's cell as it was.", "In our tests the cohesive energies of 22 transition metals missed by 0.4 eV per atom on average, and a compound carries its elements' errors in proportion.", "Without spin–orbit coupling, which lowers free atoms of Tl, Pb, Bi and Po, the cohesive energy is too high.", "The formation energy leaves out zero-point energy, which matters with so much hydrogen.", "A label such as O1 counts that element's sites, in the structure's order.", "Our list of phases has no other structure of this formula, so none was compared.", "The gap in r²SCAN is typically 20 to 30% too narrow, by our tests."], "values": {"formation_energy_eV_per_atom": -1.517, "energy_above_hull_meV_per_atom": 0, "cohesive_energy_eV_per_atom": 4.25, "band_gap_eV": 2.48, "gap_is_direct": false, "least_direct_gap_eV": 2.54, "density_g_per_cm3": 4.41, "volume_Å3_per_atom": 12.28, "magnetic_order": "none", "formation_energy_with_spin_orbit_eV_per_atom": -1.505, "band_gap_with_spin_orbit_eV": 2.45, "least_direct_gap_with_spin_orbit_eV": 2.51, "dimensions_of_bonding": 3, "is_polar": false, "nearest_neighbours_Å": {"O–H": 0.98, "Cr–O": 1.61, "In–O": 2.13, "Tl–O": 2.78}, "neighbours": {"Tl": "10 O (4 at 2.78, 2 at 2.84 and 4 at 3.32 Å) [2 more O at 3.81 Å]", "In": "6 O (4 at 2.13 and 2 at 2.17 Å) [InO₆ octahedron]", "Cr": "4 O (2 at 1.61 and 2 at 1.68 Å) [CrO₄ tetrahedron]", "O1": "2 H at 0.98 Å (113° apart) and 1 In at 2.17 Å", "O2": "1 Cr at 1.61 Å and 1 Tl at 2.84 Å (Cr–O–Tl 122°)", "O3": "1 Cr at 1.61 Å and 2 Tl at 3.32 Å", "O4": "1 Cr at 1.68 Å, 1 In at 2.13 Å (Cr–O–In 135°) and 1 Tl at 2.78 Å", "H1 and H2": "1 O at 0.98 Å, facing 1 O at 1.83 Å (O–H···O 157 to 159°)"}, "shortest_distances_of_other_pairs_Å": {"In–Cr": 3.53, "Tl–Cr": 3.71, "Tl–In": 3.85}, "lowest_mixture_of_other_formulas": [{"formula": "TlInCr2O8", "space_group": "C2/m", "share_of_atoms": 0.667, "formation_energy_eV_per_atom": -1.75, "structure_is_from": "our own calculations"}, {"formula": "H2O", "space_group": "Cmc2_1", "share_of_atoms": 0.333, "formation_energy_eV_per_atom": -1.045, "structure_is_from": "the Materials Project"}], "energy_above_that_mixture_meV_per_atom": -1}, "structure": {"cell": {"a": 10.972, "b": 5.731, "c": 7.707, "beta": 114.21}, "sites": [["Tl", "2a", 0, 0, 0], ["In", "2c", 0, 0, 0.5], ["Cr", "4i", 0.3933, 0, 0.2094], ["O", "4i", 0.215, 0, 0.5886], ["O", "4i", 0.2699, 0, 0.2704], ["O", "4i", 0.3416, 0, 0.9812], ["O", "8j", 0.0129, 0.2606, 0.7039], ["H", "4i", 0.2582, 0, 0.5001], ["H", "4i", 0.2788, 0, 0.7215]], "relaxed_in": "r²SCAN", "before_relaxation": {"source": "a calculated one from the Open Quantum Materials Database", "space_group": "C2/m", "cell": {"a": 10.586, "b": 5.687, "c": 7.562, "beta": 113.59}, "sites": [["Tl", "2a", 0, 0, 0], ["In", "2c", 0, 0, 0.5], ["Cr", "4i", 0.393, 0, 0.2006], ["O", "4i", 0.2186, 0, 0.5822], ["O", "4i", 0.2634, 0, 0.2655], ["O", "4i", 0.3394, 0, 0.9658], ["O", "8j", 0.0089, 0.2588, 0.7105], ["H", "4i", 0.2578, 0, 0.4823], ["H", "4i", 0.2868, 0, 0.7171]]}}, "notes_on_the_results": {"notes": ["DFT reaches this structure both by itself and after a learned potential has taken the relaxation's first steps. No distortion of lower symmetry was looked for, except any that an order of spins or orbitals brings, so the crystal may be unstable against one.", "Through its 10 O, Tl shares edges with 2 Tl, 2 In and 4 Cr, and corners with 2 Cr. Through its 6 O, In shares edges with 2 Tl, and corners with 4 Cr. Through its 4 O, Cr shares edges with 2 Tl, and corners with 1 Tl and 2 In.", "The formation energy is relative to hcp Tl, tetragonal In, antiferromagnetic bcc Cr, O₂ molecules and H₂ molecules.", "No moments survive from a start with parallel spins.", "The band gap is indirect, from the zone-boundary point k = (0, 0, 0.5) to Γ. The least direct gap lies at the zone-boundary point k = (0, 0, 0.5). Here k is in the reciprocal axes of the conventional cell."]}, "run_times": {"relaxation_and_ground_state": ["The learned potential PET-OMat, first guess at the structure, which DFT may not use (18 atoms): 9 s on 4 vCPUs (AMD EPYC).", "Our DFT code, r²SCAN single point, 3 runs (18 atoms): from 7 s (30 k-points) to 15 s (48 k-points, spin-polarised) on 4 vCPUs (Intel Xeon), summing to 36 s.", "Our DFT code, r²SCAN relaxation, 2 runs (18 atoms): 10 s (200 k-points, 2 steps) and 12 s (45 k-points, 10 steps) on 16 vCPUs (Intel Xeon).", "Our DFT code, r²SCAN relaxation, 2 runs (18 atoms, 30 k-points, 6 steps): 15 to 18 s each on 4 vCPUs (Intel Xeon).", "Our DFT code, r²SCAN single point with band energies, 2 runs (18 atoms, 48 k-points): 6 s (bands at 106 k-points) and 6 s (bands at 60 k-points) on 16 vCPUs (Intel Xeon).", "Our DFT code, r²SCAN single point with band energies (18 atoms, 48 k-points, bands at 26 k-points): 15 s on 4 vCPUs (Intel Xeon).", "Our DFT code, r²SCAN+SOC single point with band energies (18 atoms, 30 k-points, bands at 11 k-points): 8 s on 16 vCPUs (Intel Xeon).", "Together these used 17 vCPU-minutes."]}}